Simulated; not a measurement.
{"material": "GaN with Dy on 16.7% of the cation sites, stress-free", "series": ["GaN with 8 X on cation sites, in a cell of 48 formula units, stress-free: the element X changes", "GaN with n Dy on cation sites, in a cell of 48 formula units, stress-free: the number n changes"], "method": "Plane-wave PAW DFT in our DFT code, with static nuclei, in a neutral periodic cell of 48 formula units, Ga40Dy8N48. Structures were searched with the learned potential PET-MAD, which also proposed the steps, and relaxed on r²SCAN+rVV10's forces at the k-point (¼, ¼, ¼). Values in r²SCAN, PBEsol and LDA are each relaxed again in that functional, on its own lattice, and HSE06's are single points on the r²SCAN+rVV10 structures. Energies, gaps and charges are taken on four k-points that include Γ, after a search for lower electronic states, which also tries spin in the main method, and in the others if the gap is narrow. A gap is between the last filled and the first empty level there, a defect's included. The smooth cutoff is centred at 570 eV, or 510 eV in HSE06. The cell's size and c/a are free, and it keeps its hexagonal shape. The cations are in one fixed quasi-random arrangement. The 4f shell of Dy is held in the core. Coordinations are Hoppe's effective ones, with their weighted bond lengths. The dopants' and vacancies' sites aren't searched again in the reversed state, so it can differ in energy. Uniform reversal is a climbing elastic band on which the columns of atoms along c are held in step. The atoms are otherwise free. A barrier is its top over the starting state. That top wasn't tested for a second unstable direction, so a lower way may lie beside it. The polarisation is half the charge that a reversal moves along c, by Berry phases. Those phases, and the images' and the reversed state's energies, are at (¼, ¼, ¼). The steepest slope is the field along c at which the band's own path would run downhill throughout. Nothing is relaxed in a field, so it only estimates the intrinsic coercive field. Real films switch by nuclei and moving walls, at lower fields. The free path holds no atoms, and its barrier depends on the cell's size. It was searched with PET-MAD, on which its way between the saddles rests. The other methods have only the saddle that is highest in the main one.", "known_errors": ["The checks against measurements give mean differences, for r²SCAN+rVV10 unless another method is named. Our marks were set beforehand. A value's is in brackets, and changes between compositions or stresses have to be within 50% of their size, with 80% going the right way.", "The polarisation, against the remanent one of AlScN, AlBN, AlYN, AlGdN, GaScN and ZnMgO films: 7% off on 15 values (mark 10%); the changes are 37% off; 6 of 6 go the right way. This met our marks.", "The steepest slope of a uniform reversal's energy against its polarisation, in stress-free cells, against alloy films' coercive fields: 4.0 times as large on 9 values (mark 50%). This missed our marks. In clamped AlScN it's 6 times. Films switch by nuclei and moving walls.", "That slope's relative changes, against those of coercive fields: the changes are 39% off; 12 of 14 go the right way. This met our marks.", "Barriers have no measured values. Other dopants weren't checked, nor the effects of vacancies.", "VASP's r²SCAN+rVV10 differs by 1% on 6 barriers (of 228 meV per formula unit on average).", "In undoped crystals, on 24 barriers (of 409 meV per formula unit on average), the differences from the RPA are 3% for r²SCAN+rVV10, 4% for r²SCAN, 8% for PBEsol, 4% for LDA and 2% for HSE06.", "The free path is searched twice, the second time harder, and the lower sound one is kept. ", "Our DFT code warns that the Berry phases' mesh is coarse, but 2×2×4 k-points changed 7 polarisations by 0.2% at most.", "Another quasi-random arrangement of the dopants changed 12 uniform barriers by 4% on average, and 19 meV per formula unit at most."], "starting_state": {"r²SCAN+rVV10": {"a_A": 3.284, "c_A": 5.253, "c_over_a": 1.6, "mean_u": 0.3816, "least_and_most_buckling_of_a_column_A": [0.31, 0.72], "volume_per_cation_site_A3": 24.52, "by_element": {"Ga": {"coordination": 4.0, "bond_A": 1.959, "bader_charge_e": 1.64}, "Dy": {"coordination": 4.0, "bond_A": 2.219, "bader_charge_e": 1.91}, "N": {"coordination": 3.7, "bond_A": 1.978, "bader_charge_e": -1.68}}}, "gap_eV": {"r²SCAN+rVV10": 2.32, "HSE06": 3.16}}, "uniform_reversal": {"by the layered hexagonal structure": {"motion": "Each buckled layer flattens, and buckles the other way.", "barrier_meV_per_formula_unit": {"r²SCAN+rVV10": 366.4, "r²SCAN": 372.5, "PBEsol": 339.1, "LDA": 351.7, "HSE06": 369.8}, "polarisation_uC_per_cm2": {"r²SCAN+rVV10": 121.2, "r²SCAN": 120.7, "PBEsol": 121.0, "LDA": 123.4}, "steepest_slope_as_a_field_there_and_back_MV_per_cm": {"r²SCAN+rVV10": [31.2, 31.0], "r²SCAN": [30.5, 30.2], "PBEsol": [29.3, 29.1], "LDA": [30.8, 30.7]}, "reversed_state's_energy_meV_per_formula_unit": {"r²SCAN+rVV10": 3.4, "r²SCAN": 3.2, "PBEsol": 2.8, "LDA": 3.1}, "r²SCAN+rVV10": {"anions'_mean_travel_against_the_cations_A": 1.242, "effective_charge_of_an_anion_over_that_travel_e": -2.99, "images": {"charge_switched_uC_per_cm2": [0.0, 6.0, 15.6, 31.9, 56.5, 87.3, 121.5, 154.4, 184.6, 209.5, 226.3, 236.2, 242.4], "energy_meV_per_formula_unit": [0.0, 14.3, 59.0, 134.0, 234.6, 328.0, 366.4, 330.8, 241.0, 139.9, 63.4, 17.6, 3.4], "largest_force_left_eV_per_A": 0.03}}, "top": {"r²SCAN+rVV10": {"a_A": 3.419, "c_A": 4.756, "c_over_a": 1.391, "mean_u": 0.5001, "least_and_most_buckling_of_a_column_A": [-0.01, 0.01], "volume_per_cation_site_A3": 24.07, "by_element": {"Ga": {"coordination": 3.6, "bond_A": 1.961, "bader_charge_e": 1.66}, "Dy": {"coordination": 4.6, "bond_A": 2.245, "bader_charge_e": 1.91}, "N": {"coordination": 3.4, "bond_A": 1.985, "bader_charge_e": -1.7}}}, "gap_eV": {"r²SCAN+rVV10": 1.54, "HSE06": 2.31}}}}, "lowest_free_path_found": {"search": "PET-MAD relaxed 10 paths, towards 1 reversed state. The one that was kept, by its r²SCAN+rVV10 top, began as the route by the layered hexagonal structure, taken by single columns. It has 18 high summits in PET-MAD, of which r²SCAN+rVV10 refined 1.", "barrier_meV_per_formula_unit": {"r²SCAN+rVV10": 92.9, "r²SCAN": 87.9, "PBEsol": 87.4, "LDA": 93.4, "HSE06": 84.5}, "r²SCAN+rVV10": {"barrier_eV_per_cell": 4.46, "barrier_over_the_lowest_uniform_one": 0.25, "columns_at_the_top": {"under a fifth of the way": 15, "on their way": 1, "over four fifths of the way": 8}}, "top": {"r²SCAN+rVV10": {"a_A": 3.301, "c_A": 5.296, "c_over_a": 1.604, "mean_u": 0.4594, "least_and_most_buckling_of_a_column_A": [-0.7, 0.72], "volume_per_cation_site_A3": 25.0, "by_element": {"Ga": {"coordination": 3.9, "bond_A": 1.954, "bader_charge_e": 1.64}, "Dy": {"coordination": 4.0, "bond_A": 2.23, "bader_charge_e": 1.93}, "N": {"coordination": 3.7, "bond_A": 1.972, "bader_charge_e": -1.69}}}, "gap_eV": {"r²SCAN+rVV10": 2.02, "HSE06": 2.84}}}, "changes": {"from": "GaN, stress-free", "the barrier to uniform reversal by the layered hexagonal structure, in meV per formula unit": {"r²SCAN+rVV10": -123.8, "r²SCAN": -122.9, "PBEsol": -129.0, "LDA": -135.3, "HSE06": -119.9, "methods_agree_on_the_sign": "yes"}, "the barrier on the lowest free path found, in meV per formula unit": {"r²SCAN+rVV10": -33.3, "r²SCAN": -32.1, "PBEsol": -31.1, "LDA": -33.2, "HSE06": -31.9, "methods_agree_on_the_sign": "yes"}, "the polarisation that reverses by the layered hexagonal structure, in μC/cm²": {"r²SCAN+rVV10": -13.0, "r²SCAN": -12.8, "PBEsol": -12.7, "LDA": -13.2, "methods_agree_on_the_sign": "yes"}}, "r²SCAN+rVV10_structure_at_the_top_by_the_layered_hexagonal_structure": {"cell_A": [[10.256, 0.0, 0.0], [0.0, 11.843, 0.0], [0.0, 0.0, 9.512]], "fractional_positions": {"Ga": "0.0011 0.0018 0.9678; 0.1616 0.2467 0.9674; 0.9982 0.1627 0.2185; 0.1640 0.4097 0.2099; 0.9932 0.0002 0.4730; 0.1552 0.2476 0.4723; 0.9952 0.1669 0.7227; 0.1574 0.4081 0.7272; 0.0048 0.5022 0.9640; 0.1593 0.7570 0.9662; 0.0079 0.6739 0.2188; 0.1611 0.9253 0.2119; 0.9958 0.5015 0.4772; 0.1573 0.7545 0.4724; 0.9968 0.6678 0.7226; 0.1565 0.9232 0.7270; 0.3280 0.0005 0.9677; 0.4997 0.2476 0.9750; 0.3277 0.1702 0.2117; 0.4980 0.4017 0.2171; 0.5042 0.2453 0.4677; 0.3285 0.1633 0.7293; 0.3303 0.4923 0.9683; 0.5002 0.7520 0.9634; 0.4975 0.9286 0.2199; 0.5061 0.7538 0.4779; 0.5055 0.9212 0.7201; 0.8341 0.2545 0.9647; 0.6683 0.1620 0.2288; 0.6742 0.9971 0.4716; 0.8337 0.2483 0.4770; 0.6704 0.1621 0.7132; 0.8395 0.4204 0.7223; 0.6687 0.5013 0.9700; 0.8426 0.7479 0.9690; 0.8425 0.9190 0.2253; 0.6715 0.4995 0.4728; 0.8392 0.7510 0.4735; 0.6792 0.6733 0.7226; 0.8387 0.9155 0.7166", "Dy": "0.3296 0.0038 0.4723; 0.5103 0.4062 0.7265; 0.3279 0.6675 0.2142; 0.3258 0.4863 0.4660; 0.3297 0.6722 0.7230; 0.6708 0.0006 0.9705; 0.8402 0.4141 0.2205; 0.6689 0.6728 0.2206", "N": "0.0006 0.0049 0.2168; 0.1582 0.2462 0.2054; 0.9978 0.1621 0.4797; 0.1373 0.4033 0.4694; 0.9949 0.0044 0.7242; 0.1626 0.2442 0.7344; 0.9926 0.1668 0.9619; 0.1644 0.4132 0.9684; 0.0229 0.5153 0.2154; 0.1537 0.7677 0.2042; 0.0024 0.6635 0.4804; 0.1450 0.9118 0.4702; 0.0023 0.5009 0.7260; 0.1463 0.7640 0.7348; 0.0006 0.6646 0.9610; 0.1647 0.9232 0.9692; 0.3295 0.0058 0.2163; 0.5003 0.2388 0.2190; 0.3278 0.1905 0.4670; 0.5221 0.4058 0.4701; 0.3277 0.9983 0.7238; 0.4996 0.2226 0.7225; 0.3321 0.1665 0.9737; 0.4980 0.4138 0.9712; 0.3328 0.4750 0.2182; 0.4968 0.7737 0.2174; 0.3298 0.6814 0.4708; 0.5172 0.9136 0.4799; 0.3174 0.4861 0.7175; 0.5211 0.7589 0.7239; 0.3330 0.6617 0.9685; 0.4823 0.9127 0.9603; 0.6692 0.9986 0.2246; 0.8342 0.2316 0.2332; 0.6677 0.1617 0.4717; 0.8334 0.4186 0.4763; 0.6760 0.9993 0.7176; 0.8308 0.2538 0.7087; 0.6700 0.1853 0.9703; 0.8398 0.4177 0.9665; 0.6479 0.4896 0.2072; 0.8548 0.7593 0.2353; 0.6685 0.6639 0.4760; 0.8348 0.9167 0.4683; 0.6879 0.5128 0.7351; 0.8386 0.7543 0.7073; 0.6723 0.6722 0.9668; 0.8534 0.9055 0.9737"}}, "run_times": ["one route's r²SCAN+rVV10 relaxations and elastic bands in our DFT code, with starts and steps from PET-MAD (96 atoms): 768 s on 8 vCPUs (Intel Xeon).", "a search for paths with PET-MAD, and its r²SCAN+rVV10 saddles in our DFT code, 2 runs (96 atoms): 1,544 to 4,712 s each on 16 vCPUs (AMD EPYC, Intel Xeon).", "r²SCAN+rVV10 single points in our DFT code, with a search for lower electronic states and Bader charges (96 atoms): 1,435 s on 8 vCPUs (Intel Xeon).", "the phases, bands and saddle relaxed again in r²SCAN, in our DFT code, with steps from PET-MAD (96 atoms): 1,049 s on 8 vCPUs (Intel Xeon).", "r²SCAN single points in our DFT code, with a search for lower electronic states (96 atoms): 285 s on 8 vCPUs (AMD EPYC).", "the phases, bands and saddle relaxed again in PBEsol, in our DFT code, with steps from PET-MAD (96 atoms): 411 s on 8 vCPUs (Intel Xeon).", "PBEsol single points in our DFT code, with a search for lower electronic states (96 atoms): 1,464 s on 8 vCPUs (Intel Xeon).", "the phases, bands and saddle relaxed again in LDA, in our DFT code, with steps from PET-MAD (96 atoms): 428 s on 8 vCPUs (Intel Xeon).", "LDA single points in our DFT code, with a search for lower electronic states (96 atoms): 237 s on 8 vCPUs (AMD EPYC 9755).", "HSE06 single points in our DFT code, with a search for lower electronic states (96 atoms): 43 s on one H100.", "r²SCAN+rVV10 single points in our DFT code, with a search for lower electronic states and Berry phases (96 atoms): 597 s on 8 vCPUs (Intel Xeon).", "r²SCAN single points in our DFT code, with a search for lower electronic states and Berry phases (96 atoms): 465 s on 8 vCPUs (AMD EPYC 9755).", "PBEsol single points in our DFT code, with a search for lower electronic states and Berry phases (96 atoms): 340 s on 8 vCPUs (AMD EPYC 9755).", "LDA single points in our DFT code, with a search for lower electronic states and Berry phases (96 atoms): 335 s on 8 vCPUs (AMD EPYC 9755)."]}